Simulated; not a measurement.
{"formula": "BaSrAg2Zn2", "space_group": "P-3m1", "property": "Bader charges", "method": {"name": "r²SCAN, with Bader's analysis of the density", "program": "our DFT code", "known_error": "In our tests on over 100 crystals, our DFT code's and VASP's mean charges of an element differed by 0.01 e in the median, and by about 0.3 e at most, in perchlorates, where our DFT code's match a calculation with all the electrons."}, "notes": ["A Bader charge is not an oxidation state: in a salt it's usually smaller, and in an alloy it also counts how the atoms share the space.", "Our own script averages the atoms' charges, and gives any maximum of the density on a bond between two like atoms of a non-metal or metalloid to those atoms.", "Electrons between the atoms, as in an electride, count as an atom's unless the density has a maximum there."], "structure": {"cell": {"a": 4.653, "c": 8.77}, "sites": [["Ba", "1a", 0, 0, 0], ["Sr", "1b", 0, 0, 0.5], ["Ag", "2d", "1/3", "2/3", 0.2682], ["Zn", "2d", "1/3", "2/3", 0.7321]], "relaxed_in": "r²SCAN", "starting_structure": "a calculated one from the Alexandria database"}, "values": {"mean_charges_e": {"Ba": 1.22, "Sr": 1.36, "Ag": -0.92, "Zn": -0.37}, "mean_basin_volumes_Å3": {"Ba": 30.0, "Sr": 20.6, "Ag": 31.6, "Zn": 25.3}}, "ground_state": {"method": "r²SCAN", "program": "our DFT code", "energy_above_hull_meV_per_atom": 18, "magnetic_order": "none"}, "run_times": {"this_property": ["Our DFT code, r²SCAN single point with Bader charges (6 atoms, 648 k-points): 16 s on 4 vCPUs (AMD EPYC)."]}}